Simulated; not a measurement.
{"formula": "Ca2Si2O5(OH)2·H2O", "space_group": "Fdd2", "property": "dielectric response", "method": {"name": "r²SCAN perturbation theory, at 0 K", "program": "dft"}, "notes": ["Any group that turns in the real crystal, and would add to the static permittivity, is held here in one orientation.", "The indices and the reflectance, at normal incidence, hold well below the gap and above the vibrations, and the polarisability is by Clausius and Mossotti's relation. A single permittivity is a mean over directions, and the single index and the reflectance follow from the mean electronic permittivity. The principal indices are listed lowest first, and the birefringence is their spread.", "Tensors have x along a and y in the plane of a and b, and a Born tensor is that of the atom at its site's listed position, with a row for each direction of the field. An element's sites are numbered in the structure's order.", "The listed frequencies are harmonic, at Γ and transverse, with each degenerate set given once. Stability away from Γ wasn't calculated.", "The static permittivity is for a cell that keeps its shape, so it leaves out any part from a piezoelectric strain.", "The remaining notes are on the crystal's structure and ground state.", "The gap in r²SCAN is typically 20 to 30% too narrow, by our tests."], "caution": "Some of these results are doubtful; see the notes after them.", "structure": {"cell": {"a": 11.066, "b": 19.787, "c": 5.991}, "sites": [["Ca", "16b", 0.0895, 0.1743, 0], ["H", "16b", -0.0021, 0.1826, 0.4824], ["H", "16b", 0.047, 0.0294, 0.075], ["Si", "16b", 0.09, 0.0662, 0.4975], ["O", "8a", 0, 0, 0.4988], ["O", "8a", 0, 0, 0.9733], ["O", "16b", 0.0331, 0.124, 0.653], ["O", "16b", 0.0334, 0.2859, 0.8621], ["O", "16b", 0.1217, 0.0877, 0.2476]], "relaxed_in": "r²SCAN", "starting_structure": "a measured one from the Crystallography Open Database"}, "values": {"static_permittivity": 7.52, "electronic_permittivity": 2.68, "ionic_permittivity": 4.84, "refractive_index": 1.64, "principal_refractive_indices": [1.632, 1.639, 1.642], "birefringence": 0.01, "reflectance_below_the_gap": 0.058, "electronic_polarisability_Å3_per_formula_unit": 14.1, "static_permittivity_tensor": [[8.03, 0, 0], [0, 7.44, 0], [0, 0, 7.1]], "electronic_permittivity_tensor": [[2.66, 0, 0], [0, 2.68, 0], [0, 0, 2.7]], "born_charges_e": [{"site": "Ca", "mean": 2.38, "tensor": [[2.48, 0.03, -0.1], [-0.03, 2.28, -0.1], [-0.06, -0.11, 2.38]]}, {"site": "H1", "mean": 0.78, "tensor": [[0.5, -0.37, 0.39], [-0.31, 0.96, -0.64], [0.29, -0.58, 0.88]]}, {"site": "H2", "mean": 0.63, "tensor": [[0.54, 0.26, 0.24], [0.29, 0.7, 0.32], [0.31, 0.39, 0.64]]}, {"site": "Si", "mean": 3.02, "tensor": [[2.97, 0.05, -0.13], [0.26, 3.1, 0.05], [-0.1, -0.1, 3.0]]}, {"site": "O1", "mean": -1.88, "tensor": [[-1.86, -0.86, 0], [-0.95, -2.59, 0], [0, 0, -1.21]]}, {"site": "O2", "mean": -1.24, "tensor": [[-1.17, -0.12, 0], [-0.2, -1.34, 0], [0, 0, -1.21]]}, {"site": "O3", "mean": -1.82, "tensor": [[-1.65, 0.23, 0.03], [0.18, -1.88, -0.21], [0.05, -0.08, -1.92]]}, {"site": "O4", "mean": -1.61, "tensor": [[-1.67, 0.01, 0.4], [0.16, -1.6, -0.17], [0.39, -0.02, -1.58]]}, {"site": "O5", "mean": -1.82, "tensor": [[-1.66, -0.05, 0.05], [-0.11, -1.6, 0.25], [0.05, 0.24, -2.19]]}], "infrared_active_frequencies_cm-1": [103, 108, 117, 119, 123, 134, 149, 163, 184, 185, 190, 193, 210, 214, 218, 228, 231, 237, 247, 258, 262, 274, 274, 279, 288, 316, 325, 343, 359, 376, 378, 414, 425, 430, 462, 471, 475, 483, 494, 495, 619, 755, 759, 799, 803, 816, 859, 892, 894, 931, 942, 946, 998, 1002, 1013, 1044, 1045, 1055, 1066, 1096, 1209, 1226, 1234, 1704, 2764, 2775, 2798, 3241, 3252, 3260], "permittivity_that_each_adds": [0.15, 0.07, 0.33, 0.01, 0.02, 0.22, 0.0, 0.28, 0.21, 0.12, 0.05, 0.07, 0.01, 0.0, 0.22, 0.01, 0.17, 0.54, 0.11, 0.03, 0.11, 0.34, 0.0, 0.16, 0.09, 0.0, 0.1, 0.05, 0.04, 0.01, 0.0, 0.12, 0.11, 0.07, 0.14, 0.04, 0.07, 0.02, 0.08, 0.0, 0.0, 0.0, 0.01, 0.09, 0.0, 0.02, 0.0, 0.03, 0.01, 0.08, 0.04, 0.0, 0.0, 0.07, 0.0, 0.0, 0.07, 0.0, 0.05, 0.03, 0.02, 0.0, 0.0, 0.0, 0.03, 0.01, 0.03, 0.01, 0.01, 0.01], "other_optical_frequencies_cm-1": [155, 168, 175, 201, 207, 236, 260, 307, 343, 389, 423, 480, 492, 616, 819, 864, 979, 1015, 1066, 1226, 1704, 2826, 3261], "highest_polar_longitudinal_frequency_cm-1": 3276}, "measured": ["Measured: refractive index 1.623 (suolunite, at 589 nm, greatest principal value).", "Measured: refractive index 1.62 (suolunite, at 589 nm, middle principal value)."], "ground_state": {"method": "r²SCAN", "program": "dft", "energy_above_hull_meV_per_atom": 0, "magnetic_order": "none"}, "notes_on_the_results": {"notes": ["Of the 4.84 that the ions add to the mean permittivity, 0.54 comes from the vibration at 237 cm⁻¹ (kinetic energy 62% Ca and 32% O). The lowest vibration that adds 0.1 or more is at 103 cm⁻¹ (49% O, 38% Ca and 13% Si), and adds 0.15. The polar vibrations' mean frequency, weighted by what each adds and taken over inverse squares, is 202 cm⁻¹.", "The lowest optical vibration's kinetic energy is 49% O, 38% Ca and 13% Si, and the highest one's 96% H.", "A proton lies in a short hydrogen bond, which harmonic vibrations describe poorly."], "on_the_method": {"known_error": "In our tests against measurements, in r²SCAN, electronic permittivities of main-group and closed-shell compounds were typically 4% too high (65 crystals), and static ones under 20 were 4% off (85, mostly measured at room temperature), but no tested crystal was molecular or hydrogen-bonded."}}, "run_times": {"this_property": ["r²SCAN DFPT Γ-point phonons, permittivity and Born charges with their ground state (32 atoms, 32 k-points, further k-points of its own for the field's response): 67 s on 16 vCPUs (AMD EPYC)."]}}